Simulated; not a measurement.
{"formula": "ZrGe2", "space_group": "Cmcm", "property": "shifts of the vibrations at Γ with pressure", "method": {"name": "harmonic modes at Γ, from force constants by perturbation theory in r²SCAN, in cells with 2% less and more volume, with the shape and atoms relaxed", "program": "The DFT code, with our own scripts for the modes and their slopes", "known_error": "In our only test on a metal, Sb, the slope was nearly twice the measured one, while in 14 insulators without moments, half of 62 measured slopes, all under 10 cm⁻¹ per GPa, were met within 0.4."}, "notes": ["A Grüneisen parameter is −d ln ν/d ln V, and a slope is that times the frequency over the bulk modulus, both at zero pressure and 0 K.", "In our tests, two codes' Grüneisen parameters differed by up to 0.15 for lines above 170 cm⁻¹, and mostly by up to 0.4 for those from 90 to 150, and none under 90 was compared. For a line near 90 cm⁻¹ that pressure softens fast, they were −5.9 and −4.4.", "The k-points can move a metal's low modes far: in our tests a denser mesh raised one by half in one metal, and made a large imaginary one real in another."], "caution": "Some of these results are doubtful; see the notes after them.", "values": {"highest_mode_slope_cm-1_per_GPa": 4.0, "highest_mode_gruneisen_parameter": 1.82, "least_gruneisen_parameter_of_modes_from_50_cm-1": 1.3, "modes": [{"frequency_cm-1": 100, "symmetry": "B1g", "allowed_in": "Raman", "gruneisen_parameter": 2.1, "slope_cm-1_per_GPa": 1.8, "kinetic_energy_and_motion": "Ge 55%, Zr 45%"}, {"frequency_cm-1": 110, "symmetry": "B3g", "allowed_in": "Raman", "gruneisen_parameter": 2.1, "slope_cm-1_per_GPa": 2.0, "kinetic_energy_and_motion": "Zr 75%, Ge 25%"}, {"frequency_cm-1": 137, "symmetry": "B2u", "allowed_in": "infrared", "gruneisen_parameter": 1.3, "slope_cm-1_per_GPa": 1.5, "kinetic_energy_and_motion": "Ge 83%, Zr 17%"}, {"frequency_cm-1": 166, "symmetry": "Ag", "allowed_in": "Raman", "gruneisen_parameter": 1.3, "slope_cm-1_per_GPa": 1.9, "kinetic_energy_and_motion": "Ge 98%"}, {"frequency_cm-1": 169, "symmetry": "B1g", "allowed_in": "Raman", "gruneisen_parameter": 2.6, "slope_cm-1_per_GPa": 3.8, "kinetic_energy_and_motion": "Ge 100%; stretches Ge–Ge"}, {"frequency_cm-1": 173, "symmetry": "B3g", "allowed_in": "Raman", "gruneisen_parameter": 2.16, "slope_cm-1_per_GPa": 3.2, "kinetic_energy_and_motion": "Ge 99%; stretches Ge–Ge"}, {"frequency_cm-1": 180, "symmetry": "Ag", "allowed_in": "Raman", "gruneisen_parameter": 1.72, "slope_cm-1_per_GPa": 2.7, "kinetic_energy_and_motion": "Zr 68%, Ge 32%"}, {"frequency_cm-1": 190, "symmetry": "Ag", "allowed_in": "Raman", "gruneisen_parameter": 1.49, "slope_cm-1_per_GPa": 2.5, "kinetic_energy_and_motion": "Ge 70%, Zr 30%; stretches Ge–Ge"}, {"frequency_cm-1": 225, "symmetry": "B1g", "allowed_in": "Raman", "gruneisen_parameter": 1.84, "slope_cm-1_per_GPa": 3.6, "kinetic_energy_and_motion": "Zr 54%, Ge 46%"}, {"frequency_cm-1": 253, "symmetry": "B3g", "allowed_in": "Raman", "gruneisen_parameter": 1.82, "slope_cm-1_per_GPa": 4.0, "kinetic_energy_and_motion": "Ge 75%, Zr 25%; stretches Ge–Ge"}], "other_modes_as_cm-1_and_gruneisen_parameter": [[107, 1.9], [109, 1.8], [215, 1.77], [227, 1.85], [231, 1.93]], "bulk_modulus_GPa": 115, "percent_change_of_axes_for_1_percent_of_volume": {"a": 0.3, "b": 0.43, "c": 0.27}}, "structure": {"cell": {"a": 3.815, "b": 15.235, "c": 3.77}, "sites": [["Zr", "4c", 0, 0.1062, 0.25], ["Ge", "4c", 0, 0.4425, 0.25], ["Ge", "4c", 0, 0.7496, 0.25]], "relaxed_in": "r²SCAN", "starting_structure": "a measured one from the Crystallography Open Database"}, "ground_state": {"method": "r²SCAN", "program": "dft", "energy_above_hull_meV_per_atom": 0, "magnetic_order": "none"}, "notes_on_the_results": {"notes": ["If it's really a metal, free electrons largely hide the infrared lines.", "A separate calculation of its harmonic spectrum, by frozen waves, found no imaginary mode at its own wavevectors."]}, "run_times": {"this_property": ["r²SCAN relaxation in a fixed cell, 6 runs (6 atoms, 800 k-points): from 11 s (1 step) to 41 s (4 steps) on 16 vCPUs, summing to 2.4 min.", "r²SCAN DFPT Γ-point phonons with their ground state, 3 runs (6 atoms, 800 k-points): 7.9 to 8.8 min each on 16 vCPUs (Intel Xeon), summing to 25 min.", "Together these used 7.3 vCPU-hours."]}}